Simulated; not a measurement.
{"formula": "Ca2MgIr4P3", "space_group": "P-4m2", "property": "relaxed structure and formation energy", "method": {"name": "r²SCAN", "program": "our DFT code", "known_error": "On compounds other than oxides and halides in our tests, it missed measured formation enthalpies by 0.06 eV per atom and volumes by 1.6% on average. Its competing phases and elements may have used any of our builds. Put on one zero, their energies agreed within 0.13 meV per atom in nine of ten, but about one magnetic run in fifty ended in another state."}, "notes": ["A learned potential took the relaxation's first steps, and DFT finished it. No distortion of lower symmetry was looked for, except any that an order of spins or orbitals brings, so the crystal may be unstable against one.", "The values with spin–orbit coupling rest on a further run, with no atom moved. All the others leave it out. In our tests on six compounds, our DFT code and VASP differed by 0.01 eV per atom on average in the coupling's effect on the formation energy.", "The hull is built from a list of measured and predicted phases of these elements, in the same method. Most of those were relaxed by a learned potential and then loosely by DFT, which in a few left the potential's cell as it was.", "In our tests the cohesive energies of 22 transition metals missed by 0.4 eV per atom on average, and a compound carries its elements' errors in proportion.", "The states at the Fermi level are averaged over about 0.1 eV.", "A label such as Ir1 counts that element's sites, in the structure's order.", "Our list of phases has no other structure of this formula, so none was compared."], "values": {"formation_energy_eV_per_atom": -0.854, "energy_above_hull_meV_per_atom": 81, "cohesive_energy_eV_per_atom": 5.31, "band_gap_eV": 0.0, "states_at_fermi_level_per_eV_per_atom": 0.33, "unenhanced_sommerfeld_coefficient_mJ_per_K2_per_mol_of_atoms": 0.78, "density_g_per_cm3": 9.72, "volume_Å3_per_atom": 16.51, "magnetic_order": "none", "formation_energy_with_spin_orbit_eV_per_atom": -0.833, "band_gap_with_spin_orbit_eV": 0.0, "states_at_fermi_level_with_spin_orbit_per_eV_per_atom": 0.34, "dimensions_of_bonding": 3, "is_polar": false, "nearest_neighbours_Å": {"Ir–P": 2.24, "Mg–Ir": 2.53, "Ca–Ir": 3.03}, "neighbours": {"Ca": "8 Ir (4 at 3.03 and 4 at 3.23 Å), 6 P (4 at 3.08 and 2 at 3.27 Å) and 2 Mg at 3.27 Å [CaP₆ trigonal prism; 1 more P at 3.86 Å]", "Mg": "4 Ir at 2.53 Å, 4 P at 2.84 Å and 4 Ca at 3.27 Å", "Ir1 and Ir2": "4 P at 2.41 Å, 4 Ir at 2.84 Å and 4 Ca at 3.23 Å [IrP₄ tetrahedron]", "Ir3": "3 P (1 at 2.24 and 2 at 2.53 Å), 2 Mg at 2.53 Å and 4 Ca at 3.03 Å", "P1": "4 Ir at 2.53 Å, 4 Mg at 2.84 Å and 4 Ca at 3.27 Å [distorted PIr₄Mg₄Ca₄ cuboctahedron]", "P2": "5 Ir (1 at 2.24 and 4 at 2.41 Å) and 4 Ca at 3.08 Å"}, "lowest_mixture_of_other_formulas": [{"formula": "Ca4Ir8P7", "space_group": "P2_1/m", "share_of_atoms": 0.534, "formation_energy_eV_per_atom": -1.003, "structure_is_from": "the Materials Project"}, {"formula": "CaIrP", "space_group": "P2_13", "share_of_atoms": 0.216, "formation_energy_eV_per_atom": -1.132, "structure_is_by_analogy": true}, {"formula": "Mg2Ir3", "space_group": "C2/m", "share_of_atoms": 0.172, "formation_energy_eV_per_atom": -0.377, "structure_is_from": "the Materials Project"}, {"formula": "CaMg2P2", "space_group": "P-3m1", "share_of_atoms": 0.078, "formation_energy_eV_per_atom": -1.145, "structure_is_by_analogy": true}], "energy_above_that_mixture_meV_per_atom": 81}, "structure": {"cell": {"a": 4.022, "c": 10.208}, "sites": [["Ca", "2g", 0, 0.5, 0.2526], ["Mg", "1a", 0, 0, 0], ["Ir", "1c", 0.5, 0.5, 0.5], ["Ir", "1d", 0, 0, 0.5], ["Ir", "2g", 0, 0.5, 0.8499], ["P", "1b", 0.5, 0.5, 0], ["P", "2g", 0, 0.5, 0.6306]], "relaxed_in": "r²SCAN", "before_relaxation": {"source": "a calculated one from the Alexandria database", "space_group": "P-4m2", "cell": {"a": 4.049, "c": 10.301}, "sites": [["Ca", "2g", 0, 0.5, 0.2535], ["Mg", "1a", 0, 0, 0], ["Ir", "1c", 0.5, 0.5, 0.5], ["Ir", "1d", 0, 0, 0.5], ["Ir", "2g", 0, 0.5, 0.8507], ["P", "1b", 0.5, 0.5, 0], ["P", "2g", 0, 0.5, 0.6305]]}}, "notes_on_the_results": {"notes": ["Through its 6 P, Ca shares faces with 2 Ca, edges with 2 Ca, 2 Mg and 9 Ir, and corners with 8 Ca (Ca–P–Ca 128 to 134°), 4 Mg and 10 Ir. Through its 4 P, Mg shares edges with 4 Ca, 4 Mg and 4 Ir, and corners with 8 Ca, 4 Mg (Mg–P–Mg 180°) and 8 Ir. Through their 4 P, Ir1 and Ir2 each share edges with 4 Ca and 4 Ir, and corners with 8 Ca and 8 Ir (Ir–P–Ir 113 to 124°). Through its 3 P, Ir3 shares edges with 5 Ca and 2 Mg, and corners with 2 Ca, 4 Mg and 10 Ir (Ir–P–Ir 105 to 124°).", "The formation energy is relative to fcc Ca, hcp Mg, fcc Ir and black P (measured enthalpies usually start from red P or else from white P, which lies higher).", "No lower state came from starting with parallel spins."]}, "run_times": {"relaxation_and_ground_state": ["The learned potential PET-MAD, first guess at the structure, which DFT may not use (10 atoms): 23 s on 4 vCPUs (Intel Xeon).", "Our DFT code, r²SCAN single point, 5 runs (10 atoms): from 10 s (196 k-points, light settings) to 28 s (576 k-points) on 4 vCPUs, summing to 91 s.", "Our DFT code, r²SCAN relaxation (10 atoms, 256 k-points, 6 steps): 14 s on 16 vCPUs (AMD EPYC).", "Our DFT code, r²SCAN single point with band energies (10 atoms, 256 k-points, bands at 148 k-points): 14 s on 16 vCPUs (AMD EPYC).", "Our DFT code, r²SCAN single point with density of states (10 atoms, 147 k-points, 1,176-point k-mesh for the density of states): 18 s on 4 vCPUs (Intel Xeon).", "Our DFT code, r²SCAN+SOC single point with density of states (10 atoms, 147 k-points, 1,176-point k-mesh for the density of states): 30 s on 16 vCPUs (AMD EPYC).", "Together these used 24 vCPU-minutes."]}}